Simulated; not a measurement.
{"formula": "CaNbAl11", "space_group": "C2/m", "property": "plasma frequency and Fermi velocity", "method": {"name": "r²SCAN", "program": "The DFT code and BoltzTraP2 26.3.1", "known_error": "In our tests on 28 metals, its plasma frequencies missed the measured ones by 13% in the median and were mostly too high, most of all in the magnets Fe and FeSn, at 1.7 and 2.6 times the measured."}, "notes": ["BoltzTraP2 interpolated the bands from 1958 irreducible k-points. The sums over the Fermi surface are at 300 K, without spin–orbit coupling. The plasma frequency is Drude's, unscreened. All electrons are taken to have one mean free path λ, which isn't calculated. Correlations that make electrons heavier are left out."], "structure": {"cell": {"a": 5.33, "b": 13.194, "c": 7.018, "beta": 110.93}, "sites": [["Ca", "2a", 0, 0, 0], ["Nb", "2c", 0, 0, 0.5], ["Al", "2d", 0, 0.5, 0.5], ["Al", "4e", 0.25, 0.25, 0], ["Al", "8j", 0.1163, 0.3884, 0.2195], ["Al", "8j", 0.1644, 0.1753, 0.3586]], "relaxed_in": "r²SCAN", "starting_structure": "a calculated one from the Alexandria database"}, "values": {"plasma_frequency_eV": 4.3, "rms_fermi_velocity_1e5_m_per_s": 6.31, "resistivity_times_mean_free_path_1e-16_ohm_m2": 18.5, "lowest_plasma_frequency_eV": 3.46, "highest_plasma_frequency_eV": 4.98, "resistivity_times_mean_free_path_along_best_axis_1e-16_ohm_m2": 14.8, "resistivity_times_mean_free_path_along_worst_axis_1e-16_ohm_m2": 26.6}, "ground_state": {"method": "r²SCAN", "program": "dft", "energy_above_hull_meV_per_atom": 70, "magnetic_order": "none"}, "notes_on_the_results": {"notes": ["The plasma frequency is 4.98 eV at 9° from the normal to the bc plane, 4.33 at 9° from c and 3.46 along b, with a root mean square of 4.30. On their own k-mesh, these sums have 0.32 states per eV and atom at the Fermi level.", "The resistivity times λ is 14.8 × 10⁻¹⁶ Ω m² along a, 17.5 normal to the ab plane and 26.6 along b, with a harmonic mean of 18.5."]}, "run_times": {"this_property": ["r²SCAN single point with band energies, 7 runs (13 atoms, 240 k-points): from 8 s (bands at 114 k-points) to 33 s (bands at 1,958 k-points) on 16 vCPUs (AMD EPYC), summing to 1.7 min.", "BoltzTraP2, band interpolation and Boltzmann transport, 4 runs (13 atoms, 7 bands): from 7 s (114 irreducible k-points) to 28 s (1,958 irreducible k-points) on 4 vCPUs (AMD EPYC), summing to 50 s.", "Together these used 31 vCPU-minutes."]}}